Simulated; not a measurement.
{"formula": "GaCr3S5", "space_group": "P1", "property": "band gap and magnetic moments under pressure", "method": {"name": "r²SCAN, from cells of slightly less and more volume with the shape and atoms relaxed, at 0 K", "program": "dft", "known_error": "In our tests of r²SCAN on nine mostly stiff crystals without moments, the gap's dE/d ln V was on average 1.0 eV from the measured one and its dE/dP 7 meV per GPa, though a soft crystal's error per GPa can be many times that, and those tests say nothing of a magnet's slopes."}, "notes": ["The remaining notes are on the crystal's structure and ground state.", "r²SCAN can choose the wrong magnetic order, or give one to a crystal that really has none."], "caution": "Some of these results are doubtful; see the notes after them.", "structure": {"cell": {"a": 3.474, "b": 9.839, "c": 10.857, "alpha": 106.14, "beta": 99.16, "gamma": 99.99}, "sites": [["Ga", "1a", 0, 0, 0], ["Ga", "1a", 0.4084, 0.3085, 0.4071], ["Cr", "1a", 0.1941, 0.6491, 0.2005], ["Cr", "1a", 0.4588, 0.3972, 0.9849], ["Cr", "1a", 0.4752, 0.5945, 0.8162], ["Cr", "1a", 0.6972, 0.1546, 0.7037], ["Cr", "1a", 0.9197, 0.7141, 0.5892], ["Cr", "1a", 0.9408, 0.9109, 0.4319], ["S", "1a", 0.0227, 0.3842, 0.1261], ["S", "1a", 0.0582, 0.7634, 0.8207], ["S", "1a", 0.1255, 0.1662, 0.551], ["S", "1a", 0.2696, 0.1454, 0.8565], ["S", "1a", 0.3363, 0.5445, 0.5843], ["S", "1a", 0.3688, 0.9131, 0.2858], ["S", "1a", 0.5152, 0.8942, 0.5973], ["S", "1a", 0.6225, 0.6559, 0.0517], ["S", "1a", 0.7713, 0.6516, 0.3526], ["S", "1a", 0.8818, 0.4141, 0.8143]], "relaxed_in": "r²SCAN", "starting_structure": "a guess, made by putting other elements into another crystal's structure, and relaxing or resizing it with learned potentials"}, "values": {"gap_slope_with_pressure_meV_per_GPa": 11.0, "gap_slope_with_log_volume_eV": -0.52, "least_direct_gap_slope_with_log_volume_eV": null, "log_moment_slope_with_log_volume": 0.3, "hydrostatic_bulk_modulus_GPa": 47.8}, "ground_state": {"method": "r²SCAN", "program": "dft", "energy_above_hull_meV_per_atom": 80, "band_gap_eV": 0.85, "magnetic_order": "ferrimagnetic", "kind_of_order_is_decided_in_this_method": false}, "notes_on_the_results": {"notes": ["With 2% less and more volume (steps of 0.02 in ln V), and the shape and atoms relaxed, in the same magnetic order, the pressure changes by +1.00 and −0.91 GPa, which is a bulk modulus of 47.8 GPa. Each 1% of volume changes a by 0.21%, b by 0.44% and c by 0.42%, and the angles too.", "The r²SCAN gap changes by +8 meV when squeezed and by −13 meV when stretched, so dE/d ln V is −0.52 eV and dE/dP is 11.0 meV per GPa. The two sides differ, so that slope is rough.", "The least direct gap changes by −35 meV when squeezed and by +26 meV when stretched. Those make no single slope. The squeezed side alone gives a dE/d ln V of 1.73 eV and the stretched side 1.31, and neither counts as a result.", "The integral of the spin density's size, which is 1.09 μB per atom, changes by −0.60% when squeezed and by +0.60% when stretched, so d ln m/d ln V is 0.30. The net moment doesn't change.", "A slope of under 1 eV in the volume is within the method's error, so even its sign is unsure.", "The remaining notes are on the crystal's structure and ground state.", "The crystal's relaxation began in space group C2/m with 18 atoms in the primitive cell, and didn't keep that symmetry.", "The magnetic order is undecided, since the order that was lowest in rougher runs has no final run on this structure.", "The pattern of the opposed spins is in doubt, since the order that was lowest in rougher runs seems to lack a change of structure by which the ground state gained.", "Without a U, the gap in r²SCAN of a compound with moments on an open d shell can be several times too narrow."]}, "run_times": {"this_property": ["r²SCAN relaxation in a fixed cell, 9 runs (36 atoms, 60 k-points, spin-polarised): from 1.9 min (1 step) to 13 min (5 steps) on 16 vCPUs (Intel Xeon), summing to 60 min.", "r²SCAN single point, 3 runs (18 atoms, 132 k-points, spin-polarised): 18 to 56 s each on 16 vCPUs, summing to 1.8 min.", "r²SCAN single point with band energies, 3 runs (18 atoms, 132 k-points, bands at 65 k-points, spin-polarised): 32 to 83 s each on 16 vCPUs, summing to 3.2 min.", "Together these used 17 vCPU-hours."]}}